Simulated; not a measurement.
{"formula": "ZnFeVO4", "space_group": "C2/m", "property": "dielectric response", "method": {"name": "r²SCAN+U (U = 2.5 eV on Fe and 1 eV on V) finite displacements for the vibrations and the Born charges, by forces and Berry phases, and HSE06 perturbation theory for the electronic permittivity, at 0 K, in its magnetic order", "program": "dft", "known_error": "In our tests of this method on magnetic insulators in which HSE06 gave a value, most of them with a U, the electronic permittivity was typically 5% from the measured one (12 crystals, whose mean errors reached 10%), and the static one typically 7% (15, many measured at room temperature, whose mean errors reached 21%)."}, "notes": ["Perturbation theory here doesn't take r²SCAN with spin, so the electronic permittivity is HSE06's, on the same structure.", "The indices and the reflectance, at normal incidence, hold well below the gap and above the vibrations, and the polarisability is by Clausius and Mossotti's relation. A single permittivity is a mean over directions, and the single index and the reflectance follow from the mean electronic permittivity. The principal indices are listed lowest first, and the birefringence is their spread.", "Tensors have x along a and y in the plane of a and b, and a Born tensor is that of the atom at its site's listed position, with a row for each direction of the field. An element's sites are numbered in the structure's order.", "The listed frequencies are harmonic, at Γ and transverse, with each degenerate set given once. Stability away from Γ wasn't calculated.", "The remaining notes are on the crystal's structure and ground state.", "In our tests on oxides, the gap in r²SCAN with a U missed measured ones by 0.5 eV on average, and was about as often too wide as too narrow.", "r²SCAN+U can choose the wrong magnetic order, or give one to a crystal that really has none.", "With a U, an order of the d orbitals can distort a crystal far more than it really does."], "caution": "Some of these results are doubtful; see the notes after them.", "structure": {"cell": {"a": 10.316, "b": 5.957, "c": 5.931, "beta": 124.89}, "sites": [["Zn", "4i", 0.3743, 0, 0.6227], ["Fe", "4e", 0.25, 0.25, 0], ["V", "2a", 0, 0, 0], ["V", "2c", 0, 0, 0.5], ["O", "4i", 0.2354, 0, 0.7512], ["O", "4i", 0.2422, 0, 0.2208], ["O", "8j", 0.0087, 0.2289, 0.7627]], "relaxed_in": "r²SCAN+U (U = 2.5 eV on Fe and 1 eV on V)", "starting_structure": "a calculated one from the Alexandria database"}, "values": {"static_permittivity": 14.2, "electronic_permittivity": 4.89, "ionic_permittivity": 9.28, "refractive_index": 2.21, "principal_refractive_indices": [2.184, 2.215, 2.236], "birefringence": 0.052, "reflectance_below_the_gap": 0.142, "electronic_polarisability_Å3_per_formula_unit": 10.1, "static_permittivity_tensor": [[13.9, 0, -0.2], [0, 14.4, 0], [-0.2, 0, 14.2]], "electronic_permittivity_tensor": [[4.99, 0, -0.02], [0, 4.77, 0], [-0.02, 0, 4.91]], "born_charges_e": [{"site": "Zn", "mean": 2.35, "tensor": [[2.33, 0, -0.02], [0, 2.38, 0], [0.01, 0, 2.35]]}, {"site": "Fe", "mean": 3.8, "tensor": [[3.78, 1.13, 0.4], [1.15, 4.37, 0.57], [0.42, 0.57, 3.25]]}, {"site": "V1", "mean": 2.98, "tensor": [[2.57, 0, -1.56], [0, 2.55, 0], [-1.17, 0, 3.82]]}, {"site": "V2", "mean": 2.79, "tensor": [[2.49, 0, 0.12], [0, 2.33, 0], [0.84, 0, 3.54]]}, {"site": "O1", "mean": -2.28, "tensor": [[-2.37, 0, -0.15], [0, -2.28, 0], [-0.29, 0, -2.19]]}, {"site": "O2", "mean": -2.24, "tensor": [[-2.22, 0, -0.2], [0, -2.22, 0], [0.03, 0, -2.3]]}, {"site": "O3", "mean": -2.26, "tensor": [[-2.03, 0.1, 0.35], [0.06, -2.35, 0.13], [0, -0.31, -2.39]]}], "infrared_active_frequencies_cm-1": [135, 141, 150, 162, 166, 171, 227, 237, 300, 324, 337, 355, 365, 393, 395, 412, 423, 434, 476, 476, 551, 565, 567, 639], "permittivity_that_each_adds": [0.03, 0.04, 0.0, 0.36, 0.43, 0.21, 0.59, 0.0, 1.61, 0.14, 0.29, 0.7, 1.38, 0.08, 0.11, 1.34, 0.51, 0.9, 0.03, 0.0, 0.12, 0.25, 0.15, 0.0], "other_optical_frequencies_cm-1": [169, 177, 180, 214, 333, 365, 368, 376, 459, 460, 463, 559, 566, 581, 672], "highest_polar_longitudinal_frequency_cm-1": 677}, "ground_state": {"method": "r²SCAN+U", "program": "dft", "energy_above_hull_meV_per_atom": 0, "magnetic_order": "ferrimagnetic"}, "notes_on_the_results": {"notes": ["Of the 9.28 that the ions add to the mean permittivity, 1.61 comes from the vibration at 300 cm⁻¹ (kinetic energy 37% Fe, 25% Zn, 22% O and 16% V), 1.38 from that at 365 cm⁻¹ (49% Fe, 38% O and 12% V) and 1.34 from that at 412 cm⁻¹ (51% O and 44% V). The lowest vibration that adds 0.1 or more is at 162 cm⁻¹ (49% Zn, 31% V and 16% O), and adds 0.36. The polar vibrations' mean frequency, weighted by what each adds and taken over inverse squares, is 297 cm⁻¹.", "The lowest optical vibration's kinetic energy is 75% Fe and 16% V, and the highest one's 100% O.", "Where the gap without exact exchange is narrow or closed, as it is here, HSE06's electronic permittivity can be far off.", "The structure's symmetry forbids piezoelectricity.", "For comparison, the crystal was relaxed again and calculated wholly in PBEsol, with a U of 3.5 eV on Fe and 2.4 eV on V. Its volume there is 0.7% smaller. Its gap on the k-mesh is then 0.46 eV. That gives a mean electronic permittivity of 7.61 and a static one of 18.5, with the lowest vibration at 118 cm⁻¹. That relaxation, and any run in PBEsol with phonons or Berry phases, count in this record's times, but not in its values.", "The remaining notes are on the crystal's structure and ground state.", "The crystal's structure is within 0.1 Å of space group Imma.", "The crystal's relaxation began in space group Imma with 14 atoms in the primitive cell, and didn't keep that symmetry."]}, "run_times": {"this_property": ["r²SCAN+U finite-difference Γ-point phonons with their ground state (14 atoms, 294 k-points, spin-polarised): 34 min on 16 vCPUs (Intel Xeon).", "r²SCAN+U single point with Berry-phase polarisation, 26 runs (14 atoms, 7×7×7 k-mesh, spin-polarised): 13 s to 2.5 min each on 16 vCPUs, summing to 34 min.", "HSE06 single point (14 atoms, 60 k-points, spin-polarised): 3.1 min on 16 vCPUs (Intel Xeon).", "HSE06 DFPT permittivity and Born charges with their ground state (14 atoms, 60 k-points, further k-points of its own for the field's response, spin-polarised): 5.2 min on 32 vCPUs (Intel Xeon).", "PBEsol+U single point, 4 runs (14 atoms, spin-polarised): from 9 s (48 k-points, light settings) to 14 s (4×4×4 k-mesh) on 4 vCPUs, summing to 46 s.", "PBEsol+U single point (14 atoms, 384 k-points, spin-polarised): 20 s on 16 vCPUs (AMD EPYC).", "PBEsol+U search for the lowest filling of the orbitals, 2 runs (14 atoms, 16 k-points, spin-polarised, light settings): 5 to 41 s each on 4 vCPUs.", "PBEsol+U relaxation, 2 runs (14 atoms, spin-polarised): 16 s (5×5×5 k-mesh, 7 steps) and 16 s (294 k-points, 2 steps) on 16 vCPUs (AMD EPYC).", "PBEsol+U single point with band energies, 3 runs (14 atoms, 294 k-points, spin-polarised): from 12 s (bands at 11 k-points) to 17 s (bands at 242 k-points) on 16 vCPUs (AMD EPYC), summing to 44 s.", "PBEsol+U DFPT Γ-point phonons, permittivity and Born charges with their ground state (14 atoms, 294 k-points, 800-point k-mesh for the field's response in a reduced basis, spin-polarised): 90 min on 16 vCPUs (Intel Xeon).", "Together these used 46 vCPU-hours."]}}